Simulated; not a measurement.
{"film": "amorphous Ga₂O₃", "defect": "one added H", "method": "Plane-wave PAW DFT in VASP 6.6.1, with the potentials In_d, Ga_d_GW, Zn, O and H, at 450 eV, in a periodic amorphous cell of about 72 metal atoms, made self-consistent at the one k-point (¼, ¼, ¼). Each run begins with a rough one in PBEsol, which in a charged cell gives a BRMIX warning, as it starts from neutral atoms. Every run is a single point at a structure that r²SCAN relaxed in our DFT code, in a cell that a learned potential had quenched. A defect's structure is a minimum from a search about one site. It needn't be the lowest there, nor its charge the stable one. The cell has one defect for about 100 O, and a uniform background cancels any charge. Its O are matched to the perfect film's by the least movement, which also names any vacant site, and a distance from the defect is from the nearest of that site and its H. r²SCAN and LAK are meta-GGAs, and HSE06 is a screened hybrid. A hyperfine coupling, as ESR or ENDOR sees it, is between the cell's one unpaired electron and a nucleus, with the atoms at rest, scalar relativity and no spin–orbit coupling. It has an isotropic (Fermi contact) part and a dipolar one, and its principal values include both. The core's polarisation is included for O, and left out for the metals. The nuclear g-factors are 5.586 for ¹H, −0.758 for ¹⁷O, 1.231 for ¹¹⁵In, 1.344 for ⁶⁹Ga and 0.350 for ⁶⁷Zn, from PySCF's table. An atom's spin is that within its own sphere, so the atoms' spins add up to less than one, and H's small sphere holds only about 37% of a neutral H atom's. The spread is the share of the atoms over which the spin lies, by the participation ratio of their spins' sizes. The pattern's standard deviation is that in field of all the ESR lines together, resolved splittings included, from the couplings of all the cell's In, Ga and H, taken as those isotopes, over all directions, at a g of 2 and in a much greater field. It isn't one line's width, and where one nucleus gives most of it, ESR may see separate lines. In, Ga and Zn count as bonded to O within 2.65, 2.35 and 2.5 Å, and to H within 2.45, 2.2 and 2.25, and H to O within 1.3.", "film's_making": "The film is modelled by 8 cubic, periodic and stoichiometric cells of 180 atoms, with no surface and no hydrogen of their own. A learned potential cooled each from a melt, at 10 K/ps from 1,900 to 700 K, at no pressure. r²SCAN relaxed the cells to zero pressure, though a cube keeps a shear stress of about 1 GPa, and aged them: it put a vacancy (neutral, and +2) or a proton at each O, or a hydride beside each metal atom, relaxed, undid that and relaxed again, and kept any form that was over 0.04 eV lower with no O–O or metal–metal bond. A wider search can still find lower ones. A sputtered or ALD film isn't made so, and its structure may differ.", "known_errors": "Such a form is almost never the stable one, and many sites have none. Of about 2,100, 99% lay over the mean of the two neighbouring charges in HSE06, and a neutral H atom by 1.7 to 3.2 eV. In eight small radicals in r²SCAN, each element's largest principal values were on average within 3% of those of PySCF with all electrons. In another, whose spin lies in a p orbital of O, r²SCAN's isotropic part there was 50% too large, and HSE06's 4%. At a Zn with spin in its d shell, the core's term that is left out can exceed the isotropic coupling. In six defects' cells in r²SCAN, four k-points moved the largest isotropic coupling by at most 3%, though in three the gap closed, so a larger cell, which wasn't tried, might not hold the electron so. LAK's and HSE06's values are at r²SCAN's structure, and would differ at their own. No second code has repeated a film.", "lab_check": "Against the largest principal values at ten nuclei, of interstitial Zn in ZnSe, H in CaF₂, muonium in MgO and the radicals ZnH, GaO and InO, HSE06's median miss was 5%, with eight within 30%, which passes our bars of 15% and three quarters. r²SCAN's was 5%, and LAK's 6%. But the only Ga and In among them, in GaO and InO, were 46 and 68% too small in HSE06, 30 and 44% in r²SCAN, and 10 and 12% in LAK. We found no measured coupling of a vacancy, or in a film.", "series": "Hyperfine couplings: added H atoms in amorphous Ga₂O₃", "cell": {"name": "cell 3, site 144", "atoms_with_no_defect": "Ga72 O108", "side_Å": 12.74, "film's_density_g/cm³": 5.26}, "charge": "0", "hydrogen_is": "H on metal", "electrons": "one fewer than O²⁻, OH⁻, H⁻ and H₂ need, as with a neutral H atom or a hole on O", "energy_over_the_mean_of_the_two_neighbouring_charges'_forms_(at_−1,_the_one_that_was_searched_as_H⁻_on_metal)_in_HSE06_in_dft,_which_is_positive_if_this_form_is_never_the_stable_one_eV": 2.15, "spin's_spread": {"r²SCAN": 0.02, "LAK": 0.019, "HSE06": 0.019}, "atom_with_the_most_spin_in_its_sphere": {"r²SCAN": "O 160", "LAK": "O 160", "HSE06": "O 160"}, "nuclei,_which_are_any_H_and_the_atoms_with_the_most_spin_or_contact_density": [{"nucleus": "¹H of atom 180", "neighbours_(and_how_many_O_each_metal_has)": "Ga at 1.79 Å (4 O); nearest O at 1.94 and 2.21 Å", "spin_in_s,_p_and_d": {"r²SCAN": "0.243 0.001 0.000", "LAK": "0.246 0.001 0.000", "HSE06": "0.244 0.001 0.000"}, "isotropic_coupling_MHz": {"HSE06": 932}, "principal_values_MHz": {"HSE06": [923, 932, 942]}}, {"nucleus": "¹⁷O of atom 160", "neighbours_(and_how_many_O_each_metal_has)": "Ga at 1.82 Å (4 O), Ga at 1.82 Å (4 O); H at 1.94 Å", "from_the_defect_Å": 1.94, "in_the_perfect_film": "Ga at 1.76 Å (4 O), Ga at 1.80 Å (4 O)", "moved_from_there_Å": 0.82, "spin_in_s,_p_and_d": {"r²SCAN": "0.009 0.302 0.000", "LAK": "0.010 0.322 0.000", "HSE06": "0.009 0.311 0.000"}, "isotropic_coupling_MHz": {"HSE06": -56}, "principal_values_MHz": {"HSE06": [5, 6, -177]}}, {"nucleus": "¹⁷O of atom 144", "neighbours_(and_how_many_O_each_metal_has)": "Ga at 1.88 Å (5 O), Ga at 1.90 Å (5 O), Ga at 1.95 Å (5 O); H at 2.21 Å", "from_the_defect_Å": 2.21, "in_the_perfect_film": "Ga at 1.86 Å (5 O), Ga at 1.89 Å (5 O), Ga at 1.96 Å (5 O)", "moved_from_there_Å": 0.11, "spin_in_s,_p_and_d": {"r²SCAN": "0.005 0.058 0.000", "LAK": "0.006 0.060 0.000", "HSE06": "0.005 0.051 0.000"}, "isotropic_coupling_MHz": {"HSE06": -42.9}, "principal_values_MHz": {"HSE06": [-32.0, -32.4, -64.3]}}, {"nucleus": "⁶⁹Ga of atom 25", "neighbours": "O at 1.82, 1.84, 1.89 and 1.91 Å; H at 1.79 Å; nearest metal Ga at 3.05 Å", "from_the_defect_Å": 1.79, "in_the_perfect_film": "O at 1.76, 1.81, 1.85 and 1.91 Å; nearest metal Ga at 2.97 Å", "moved_from_there_Å": 0.14, "spin_in_s,_p_and_d": {"r²SCAN": "-0.009 0.000 0.026", "LAK": "-0.011 -0.003 0.025", "HSE06": "-0.011 0.001 0.026"}, "isotropic_coupling_MHz": {"HSE06": -210}, "principal_values_MHz": {"HSE06": [-176, -224, -230]}}, {"nucleus": "⁶⁹Ga of atom 62", "neighbours": "O at 1.82, 1.83, 1.86 and 1.89 Å; nearest metal Ga at 2.96 Å", "from_the_defect_Å": 2.49, "in_the_perfect_film": "O at 1.80, 1.85, 1.88 and 1.89 Å; nearest metal Ga at 3.00 Å", "moved_from_there_Å": 0.2, "spin_in_s,_p_and_d": {"r²SCAN": "-0.004 -0.006 0.000", "LAK": "-0.004 -0.007 0.000", "HSE06": "-0.004 -0.006 0.000"}, "isotropic_coupling_MHz": {"HSE06": -66.8}, "principal_values_MHz": {"HSE06": [-64.5, -66.3, -69.8]}}, {"nucleus": "⁶⁹Ga of atom 58", "neighbours": "O at 1.88, 1.88, 1.91, 2.02 and 2.12 Å; nearest metal Ga at 2.98 Å", "from_the_defect_Å": 2.51, "in_the_perfect_film": "O at 1.86, 1.86, 1.91, 2.05 and 2.09 Å; nearest metal Ga at 2.94 Å", "moved_from_there_Å": 0.04, "spin_in_s,_p_and_d": {"r²SCAN": "-0.002 -0.003 0.000", "LAK": "-0.002 -0.003 0.000", "HSE06": "-0.002 -0.003 0.000"}, "isotropic_coupling_MHz": {"HSE06": -35.0}, "principal_values_MHz": {"HSE06": [-34.0, -35.1, -35.7]}}, {"nucleus": "⁶⁹Ga of atom 18", "neighbours": "O at 1.87, 1.90, 1.92, 1.93 and 2.25 Å; nearest metal Ga at 3.01 Å", "from_the_defect_Å": 3.04, "in_the_perfect_film": "O at 1.88, 1.89, 1.91, 1.95 and 2.17 Å; nearest metal Ga at 3.00 Å", "moved_from_there_Å": 0.04, "spin_in_s,_p_and_d": {"r²SCAN": "-0.001 -0.001 0.000", "LAK": "-0.001 -0.001 0.000", "HSE06": "-0.001 -0.001 0.000"}, "isotropic_coupling_MHz": {"HSE06": -11.2}, "principal_values_MHz": {"HSE06": [-10.7, -11.4, -11.5]}}], "ESR_pattern's_standard_deviation_mT": {"whole": {"r²SCAN": 18.7, "LAK": 19.3, "HSE06": 18.9}, "without_the_nucleus_that_adds_most": {"r²SCAN": 8.1, "LAK": 9.1, "HSE06": 9.0}}, "run_times": ["r²SCAN single point with spin, and hyperfine couplings, in VASP (181 atoms): 1,323 s on 16 vCPUs (AMD EPYC).", "LAK single point with spin, and hyperfine couplings, in VASP (181 atoms): 1,318 s on 16 vCPUs (Intel Xeon).", "HSE06 single point with spin, and hyperfine couplings, in VASP (181 atoms): 4,313 s on 32 vCPUs (AMD EPYC)."]}